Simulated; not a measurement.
{"material": "amorphous Hf₇₄Ta₁₈Ge₈ oxide", "nominal_atomic_percent": {"Ge": 2.59, "Hf": 23.95, "O": 67.64, "Ta": 5.83}, "how_its_cells_were_made": "The learned potential PET-MAD-S 1.6 cooled 6 melts of about 101 atoms (starting temperature 4000 to 4500 K) at 89 to 98 K/ps, with its pressure corrected to DFT's, to 45% of their starting temperature, and then to 300 K in a few ps. VASP, in r²SCAN+rVV10 without spin, then relaxed each glass's atoms and volume at 0 K. Springs kept the hot anions from pairing. So fast a quench leaves more disorder than a real glass has, and the composition may really crystallise or unmix.", "cell": "Number 3 of 6. One cell's values scatter about the glass's.", "atoms_in_the_cell": {"Ge": 3, "Hf": 24, "O": 69, "Ta": 6}, "structure": {"method": "A learned potential's quench, last relaxed in r²SCAN+rVV10 by our DFT code.", "cubic_cell_side_angstrom": 11.016, "positions_angstrom": {"Ge": [[10.01, 10.93, 7.86], [9.59, 4.2, 1.41], [2.33, 6.57, 3.65]], "Hf": [[8.3, 8.04, 4.44], [7.35, 10.28, 10.33], [0.65, 9.48, 3.11], [5.05, 3.45, 4.0], [1.74, 7.92, 0.34], [10.99, 2.7, 7.02], [7.98, 1.47, 5.49], [3.34, 4.92, 9.31], [6.46, 8.37, 1.88], [3.85, 10.42, 1.19], [4.84, 8.11, 9.91], [7.53, 4.53, 6.57], [8.68, 10.83, 2.33], [2.64, 0.94, 5.63], [10.67, 5.13, 9.54], [10.39, 7.53, 6.73], [9.45, 7.24, 0.94], [5.45, 9.85, 7.03], [5.64, 0.01, 3.84], [10.46, 4.75, 4.4], [4.57, 5.25, 1.53], [6.83, 2.32, 0.82], [9.49, 2.04, 9.93], [2.38, 4.34, 5.95]], "O": [[8.1, 3.4, 1.78], [3.55, 2.78, 5.19], [7.62, 5.14, 8.4], [10.94, 1.15, 8.74], [3.06, 6.72, 10.17], [3.38, 4.02, 2.89], [9.73, 9.31, 3.64], [2.81, 6.61, 1.97], [8.12, 7.26, 2.44], [8.97, 3.6, 5.51], [8.92, 5.34, 10.99], [6.37, 1.97, 4.35], [4.81, 3.37, 8.98], [9.75, 0.99, 6.48], [3.97, 1.03, 2.89], [6.33, 9.32, 8.81], [8.57, 0.08, 8.85], [0.44, 2.59, 4.94], [3.4, 4.02, 0.3], [1.99, 10.77, 7.08], [3.34, 5.17, 7.35], [8.61, 0.89, 0.4], [5.38, 7.93, 6.3], [7.13, 2.51, 7.12], [9.15, 1.19, 3.84], [5.07, 0.7, 7.83], [1.28, 0.23, 4.24], [6.74, 0.67, 2.06], [3.39, 9.09, 10.82], [5.27, 2.99, 1.9], [5.6, 5.28, 3.28], [1.37, 5.18, 4.16], [5.68, 4.51, 5.74], [1.43, 7.66, 6.99], [3.55, 1.17, 0.26], [5.28, 7.07, 0.9], [10.79, 9.45, 7.57], [3.81, 8.96, 8.2], [0.19, 6.58, 10.83], [1.93, 2.49, 7.0], [9.98, 6.43, 8.22], [5.38, 6.25, 9.27], [0.36, 4.63, 6.4], [8.33, 9.34, 0.91], [0.03, 8.31, 1.54], [10.37, 3.35, 2.85], [3.57, 6.11, 4.86], [6.11, 7.69, 3.83], [4.25, 10.76, 5.41], [10.07, 5.66, 2.29], [1.16, 8.97, 9.7], [10.72, 0.16, 2.1], [10.46, 3.37, 0.07], [6.16, 4.58, 0.28], [1.5, 2.14, 2.1], [5.73, 9.54, 0.29], [8.76, 8.58, 6.26], [1.44, 4.47, 9.19], [7.32, 9.75, 3.48], [9.81, 3.49, 8.47], [9.95, 6.64, 4.91], [6.14, 0.9, 10.28], [7.45, 6.26, 5.52], [1.54, 8.03, 4.13], [6.86, 10.83, 5.8], [4.88, 9.55, 2.68], [7.6, 2.8, 9.85], [7.6, 7.44, 10.59], [2.14, 9.64, 1.76]], "Ta": [[7.04, 5.71, 10.07], [1.9, 9.13, 8.01], [0.12, 1.63, 3.3], [5.52, 6.5, 5.1], [6.0, 2.06, 8.68], [3.27, 2.49, 1.56]]}}, "density": {"method": "The volume that VASP's r²SCAN+rVV10 gave after the learned potential's quench.", "known_error": "It was 4% from the measured density (root mean square) in 45 oxide glasses and dense films.", "g_per_cm3": 8.31}, "thermal_conductivity": {"method": "Calculated by the harmonic theory of Allen and Feldman, in r²SCAN+rVV10 without spin, by our plane-wave PAW DFT code. That relaxed the cell's atoms again at its volume, to 0.003 eV/Å, and found its force constants by perturbation theory, at 500 eV and Γ. They were interpolated to 4×4×4 wavevectors, with the long-ranged forces of the Born charges. A mode's diffusivity sums its couplings to the others by the heat flux, and we gave that sum's delta function a Gaussian's standard deviation of 1.1 meV, which is four spacings of the lower half of the modes. The modes have Bose–Einstein statistics, and the structure is frozen at every temperature. Anharmonicity, the long free paths of sound waves, any electrons' heat and a film's interfaces are left out.", "known_error": "It usually reads low, and it failed its check on films. For about 55 bulk oxide glasses at room temperature, it gave a median 0.8 of the measured value, and 0.65 to 1.1 for eight in ten. About a quarter of those were measured as diffusivities, which we multiplied by our own heat capacities. For 19 oxide and nitride films the median was 0.8 too, but that range was 0.5 to 1.6, and it predicted the changes between one laboratory's films no better than assuming none. In–Zn and In–Ga–Zn oxides read 0.45 to 0.75, and no oxide of Hf or Zr could be checked. Other temperatures are nearly unchecked, and the cold values can be much lower still, as Si₃N₄'s was at 100 K.", "at_300_k_w_per_m_k": 0.746, "along_x_y_and_z_at_300_k_w_per_m_k": [0.756, 0.754, 0.727], "by_temperature_w_per_m_k": {"100 K": 0.377, "150 K": 0.511, "200 K": 0.613, "250 K": 0.689, "300 K": 0.746, "400 K": 0.818, "500 K": 0.86, "600 K": 0.885}}, "dielectric_response": {"method": "Perturbation theory in r²SCAN+rVV10 by our DFT code, on a shifted 2×2×2 mesh, with the ions' part from the harmonic modes at Γ. One soft mode can dominate that part in a cell.", "known_error": "These weren't themselves checked against measurements. In 356 oxide cells both constants were a median 2% above those of a method in VASP, whose static constant erred by about 25% against measured oxides. That one was 1.6 to 1.8 times too high for five of nine films with much La or Zr, and only 0.4 to 0.6 of the four highest measured constants, those of Nb₂O₅, SrTa₂O₆, LaLuO₃ and a bismuth borate.", "electronic_dielectric_constant": 4.1, "static_dielectric_constant": 17.6, "mean_born_charges_e": {"Ge": 3.7, "Hf": 5.02, "O": -2.41, "Ta": 5.74}}, "run_times": ["r²SCAN+rVV10 relaxation, perturbation theory with a field and Allen–Feldman sums in our DFT code (102 atoms): 809 s on 16 vCPUs (AMD EPYC)."]}